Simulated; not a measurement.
{"formula": "Na2LiIBr6", "space_group": "P1", "property": "orbital make-up of the electronic states", "method": {"name": "r²SCAN+rVV10, with Löwdin's projections of the states", "program": "our DFT code", "known_error": "In our tests on 61 crystals, our DFT code and VASP agreed within 0.05 eV on a centre and 1 point on a share nine times in ten, but another choice of orbitals often changes a share by 10 to 60% of itself, and typically moves a centre by 0.1 eV, or by 0.3 for an early metal's d and 0.7 for a metal's p."}, "notes": ["Our DFT code projects the states on free atoms' orbitals, made orthogonal by Löwdin's method, and our own script averages over energy, so counts and shares are approximate.", "A shell's centre is the mean energy of the middle 80% of its filled states, over all its element's atoms, and its marks are the means around their 10% and 90% points. Its count includes its share of the bonds, so a formally empty shell has one too.", "Energies are from the valence-band top, and states are counted down to −17 eV. A shell may have gaps between its marks, so its centre is a mean and needn't be a level. Weight in a distant band can pull a mark far out, and the centre too.", "The shares of the highest filled and the lowest empty state are means over any states that are degenerate with them. Those within 0.3 eV can differ, since a flatter band nearby can outweigh that state.", "The rest of the states lies in shells that aren't named, such as most elements' outer s, or in no orbital, as between the atoms. Most metals' empty p shells aren't projected on, so their neighbours' counts and shares take in part of that weight.", "These states are calculated without spin–orbit coupling, which would split Br 4p and I 5p.", "The remaining notes are on the crystal's structure and ground state.", "The gap of a halide in r²SCAN+rVV10 is typically 25 to 35% too narrow, by our tests."], "structure": {"cell": {"a": 6.892, "b": 7.475, "c": 7.525, "alpha": 63.88, "beta": 87.36, "gamma": 65.18}, "sites": [["Na", "1a", 0, 0, 0], ["Na", "1a", 0.5022, 0.9261, 0.5502], ["Li", "1a", 0.1757, 0.5695, 0.6047], ["I", "1a", 0.7027, 0.5561, 0.114], ["Br", "1a", 0.1454, 0.9476, 0.3733], ["Br", "1a", 0.2726, 0.1661, 0.7657], ["Br", "1a", 0.5019, 0.3724, 0.3929], ["Br", "1a", 0.5981, 0.4219, 0.8679], ["Br", "1a", 0.809, 0.73, 0.319], ["Br", "1a", 0.9158, 0.7557, 0.8158]], "relaxed_in": "r²SCAN+rVV10", "starting_structure": "a calculated one from the Alexandria database"}, "values": {"filled_shells": {"I 5p": {"electrons_per_atom": 4.2, "centre_eV": null, "lower_mark_eV": null, "upper_mark_eV": -0.7}, "Br 4p": {"electrons_per_atom": 5.5, "centre_eV": -1.6, "lower_mark_eV": -3.5, "upper_mark_eV": -0.5}}, "shares_within_0.3_eV_of_the_valence_band_top_percent": {"Br 4p": 90, "I 5p": 8, "the rest": 1}, "shares_within_0.3_eV_of_the_conduction_band_bottom_percent": {"Br 4p": 53, "I 5p": 42, "the rest": 5}, "shares_of_the_highest_filled_state_percent": {"Br 4p": 82, "I 5p": 17, "the rest": 1}, "shares_of_the_lowest_empty_state_percent": {"Br 4p": 51, "I 5p": 44, "the rest": 6}}, "ground_state": {"method": "r²SCAN+rVV10", "program": "our DFT code", "energy_above_hull_meV_per_atom": 80, "magnetic_order": "none"}, "notes_on_the_results": {"notes": ["Part of I 5p lies far down, among the s bands, which pull its lower mark down to −7.0 eV, and can pull its centre too, which comes out at −3.79 eV, so neither is given as a value."]}, "run_times": {"this_property": ["Our DFT code, r²SCAN+rVV10 single point with density of states (10 atoms, 4×4×4 k-mesh, 9×9×9 k-mesh for the density of states): 38 s on 16 vCPUs (AMD EPYC)."]}}